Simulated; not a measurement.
{"series": "Ions by the loss of X from PCl2X, in the gas", "what_changes": "the ligand X", "about": "These values are gathered from the members' own records, and the series may have further members that aren't given here. A pair of members is compared in the methods that have both. The methods disagree on it if two put it in opposite orders, each by more than any stated margin, and it's otherwise too close to tell if one is within that margin. Signs are counted likewise. A percentage is null where the mean size is within the margin. Agreement between methods doesn't show that they're right.", "quantities": [{"quantity": "the threshold at 0 K of dissociative attachment, with the electron on what is lost, in eV", "methods_and_checks": ["A threshold is the least energy that an electron has to bring for the parts at rest, with no barrier or resonance calculated, and a negative one means that the step gives out energy. Single points in PySCF, in a triple-zeta basis with diffuse functions (quadruple zeta for CCSD(T)), on ωB97X-D3(BJ) structures, with a shared spin–orbit shift and, unless the value is vertical, zero-point energy. A member may never have been made. Each ion has the lowest form that any start reached. Other isomers weren't searched for, and may lie lower. Thresholds of attachment aren't checked against measurements."], "members": [{"member": "e⁻ + PHCl2 → PCl2 + H⁻ (X = H)", "ωB97M-V": 2.3, "PBE0-D3(BJ)": 2.32, "r²SCAN-D4": 2.21, "B2GP-PLYP-D3(BJ)": 2.44, "CCSD(T)": 2.34}, {"member": "e⁻ + P(iPr)Cl2 → PCl2 + iPr⁻ (X = iPr, isopropyl)", "ωB97M-V": 3.13, "PBE0-D3(BJ)": 3.07, "r²SCAN-D4": 2.89, "B2GP-PLYP-D3(BJ)": 3.11, "CCSD(T)": 3.09}, {"member": "e⁻ + P(tBu)Cl2 → PCl2 + tBu⁻ (X = tBu, tert-butyl)", "ωB97M-V": 2.93, "PBE0-D3(BJ)": 2.82, "r²SCAN-D4": 2.62, "B2GP-PLYP-D3(BJ)": 2.87, "CCSD(T)": 2.86}, {"member": "e⁻ + PPhCl2 → PCl2 + Ph⁻ (X = Ph)", "ωB97M-V": 2.33, "PBE0-D3(BJ)": 2.38, "r²SCAN-D4": 2.25, "B2GP-PLYP-D3(BJ)": 2.39, "CCSD(T)": 2.34}, {"member": "e⁻ + P(SiMe3)Cl2 → PCl2 + SiMe3⁻ (X = SiMe3, trimethylsilyl)", "ωB97M-V": 2.06, "PBE0-D3(BJ)": 2.09, "r²SCAN-D4": 1.98, "B2GP-PLYP-D3(BJ)": 2.13, "CCSD(T)": 2.02}, {"member": "e⁻ + PFCl2 → PCl2 + F⁻ (X = F)", "ωB97M-V": 1.72, "PBE0-D3(BJ)": 1.6, "r²SCAN-D4": 1.62, "B2GP-PLYP-D3(BJ)": 1.56, "CCSD(T)": 1.65}, {"member": "e⁻ + PCl3 → PCl2 + Cl⁻ (X = Cl)", "ωB97M-V": -0.27, "PBE0-D3(BJ)": -0.28, "r²SCAN-D4": -0.34, "B2GP-PLYP-D3(BJ)": -0.33, "CCSD(T)": -0.3}, {"member": "e⁻ + PCl2Br → PCl2 + Br⁻ (X = Br)", "ωB97M-V": -0.65, "PBE0-D3(BJ)": -0.65, "r²SCAN-D4": -0.71, "B2GP-PLYP-D3(BJ)": -0.68, "CCSD(T)": -0.7}, {"member": "e⁻ + PCl2(NCO) → PCl2 + NCO⁻ (X = NCO, isocyanato)", "ωB97M-V": 0.11, "PBE0-D3(BJ)": 0.11, "r²SCAN-D4": 0.06, "B2GP-PLYP-D3(BJ)": 0.04, "CCSD(T)": -0.01}, {"member": "e⁻ + PCl2(NHMe) → PCl2 + NHMe⁻ (X = NHMe, methylamido)", "ωB97M-V": 2.97, "PBE0-D3(BJ)": 2.91, "r²SCAN-D4": 2.78, "B2GP-PLYP-D3(BJ)": 2.92, "CCSD(T)": 2.9}, {"member": "e⁻ + PCl2(NHtBu) → PCl2 + NHtBu⁻ (X = NHtBu, tert-butylamido)", "ωB97M-V": 2.62, "PBE0-D3(BJ)": 2.57, "r²SCAN-D4": 2.39, "B2GP-PLYP-D3(BJ)": 2.56, "CCSD(T)": 2.52}, {"member": "e⁻ + PCl2(NEtMe) → PCl2 + NEtMe⁻ (X = NEtMe, ethylmethylamido)", "ωB97M-V": 2.55, "PBE0-D3(BJ)": 2.44, "r²SCAN-D4": 2.27, "B2GP-PLYP-D3(BJ)": 2.51, "CCSD(T)": 2.52}, {"member": "e⁻ + PCl2(NEt2) → PCl2 + NEt2⁻ (X = NEt2, diethylamido)", "ωB97M-V": 2.46, "PBE0-D3(BJ)": 2.36, "r²SCAN-D4": 2.16, "B2GP-PLYP-D3(BJ)": 2.42, "CCSD(T)": 2.42}, {"member": "e⁻ + PCl2(NiPr2) → PCl2 + NiPr2⁻ (X = NiPr2, diisopropylamido)", "ωB97M-V": 2.4, "PBE0-D3(BJ)": 2.32, "r²SCAN-D4": 2.11, "B2GP-PLYP-D3(BJ)": 2.36}, {"member": "e⁻ + PCl2(hmds) → PCl2 + hmds⁻ (X = hmds, bis(trimethylsilyl)amido)", "ωB97M-V": 1.11, "PBE0-D3(BJ)": 1.11, "r²SCAN-D4": 0.89, "B2GP-PLYP-D3(BJ)": 1.11}, {"member": "e⁻ + PCl2(OEt) → PCl2 + OEt⁻ (X = OEt, ethoxo)", "ωB97M-V": 2.2, "PBE0-D3(BJ)": 2.05, "r²SCAN-D4": 1.95, "B2GP-PLYP-D3(BJ)": 2.13, "CCSD(T)": 2.15}, {"member": "e⁻ + PCl2(OiPr) → PCl2 + OiPr⁻ (X = OiPr, isopropoxo)", "ωB97M-V": 2.14, "PBE0-D3(BJ)": 1.99, "r²SCAN-D4": 1.89, "B2GP-PLYP-D3(BJ)": 2.07, "CCSD(T)": 2.08}, {"member": "e⁻ + PCl2(OtBu) → PCl2 + OtBu⁻ (X = OtBu, tert-butoxo)", "ωB97M-V": 1.95, "PBE0-D3(BJ)": 1.83, "r²SCAN-D4": 1.71, "B2GP-PLYP-D3(BJ)": 1.89, "CCSD(T)": 1.87}, {"member": "e⁻ + PCl2(OSiMe3) → PCl2 + OSiMe3⁻ (X = OSiMe3, trimethylsiloxo)", "ωB97M-V": 1.57, "PBE0-D3(BJ)": 1.5, "r²SCAN-D4": 1.38, "B2GP-PLYP-D3(BJ)": 1.5, "CCSD(T)": 1.44}, {"member": "e⁻ + PCl2(SH) → PCl2 + SH⁻ (X = SH, sulfanyl)", "ωB97M-V": 0.4, "PBE0-D3(BJ)": 0.42, "r²SCAN-D4": 0.33, "B2GP-PLYP-D3(BJ)": 0.39, "CCSD(T)": 0.36}, {"member": "e⁻ + PCl2(SMe) → PCl2 + SMe⁻ (X = SMe, methanethiolato)", "ωB97M-V": 0.88, "PBE0-D3(BJ)": 0.92, "r²SCAN-D4": 0.84, "B2GP-PLYP-D3(BJ)": 0.89, "CCSD(T)": 0.85}], "agreement": {"margin": 0.05, "all methods": {"on_each_member's_sign": {"agree": 20, "disagree": 0, "too_close_to_tell": 1}, "on_each_pair's_order": {"agree": 198, "disagree": 4, "too_close_to_tell": 8}}, "PBE0-D3(BJ) against ωB97M-V": {"on_each_member's_sign": {"agree": 21, "disagree": 0}, "on_each_pair's_order": {"agree": 201, "disagree": 2, "too_close_to_tell": 7}, "mean_difference": -0.049, "mean_absolute_difference_as_percent_of_the_mean_size": 3.5, "mean_absolute_difference_in_changes_between_members_as_percent_of_their_mean_size": 6.3}, "r²SCAN-D4 against ωB97M-V": {"on_each_member's_sign": {"agree": 21, "disagree": 0}, "on_each_pair's_order": {"agree": 199, "disagree": 4, "too_close_to_tell": 7}, "mean_difference": -0.173, "mean_absolute_difference_as_percent_of_the_mean_size": 9.4, "mean_absolute_difference_in_changes_between_members_as_percent_of_their_mean_size": 9.1}, "B2GP-PLYP-D3(BJ) against ωB97M-V": {"on_each_member's_sign": {"agree": 20, "disagree": 0, "too_close_to_tell": 1}, "on_each_pair's_order": {"agree": 201, "disagree": 2, "too_close_to_tell": 7}, "mean_difference": -0.03, "mean_absolute_difference_as_percent_of_the_mean_size": 3.1, "mean_absolute_difference_in_changes_between_members_as_percent_of_their_mean_size": 5.3}, "CCSD(T) against ωB97M-V": {"on_each_member's_sign": {"agree": 18, "disagree": 0, "too_close_to_tell": 1}, "on_each_pair's_order": {"agree": 168, "disagree": 0, "too_close_to_tell": 3}, "mean_difference": -0.0526, "mean_absolute_difference_as_percent_of_the_mean_size": 3.1, "mean_absolute_difference_in_changes_between_members_as_percent_of_their_mean_size": 3.6}}}, {"quantity": "the threshold at 0 K of dissociative ionisation, in eV", "methods_and_checks": ["A threshold is the least energy that an electron has to bring for the parts at rest, with no barrier or resonance calculated, and a negative one means that the step gives out energy. Single points in PySCF, in a triple-zeta basis with diffuse functions (quadruple zeta for CCSD(T)), on ωB97X-D3(BJ) structures, with a shared spin–orbit shift and, unless the value is vertical, zero-point energy. A member may never have been made. Each ion has the lowest form that any start reached. Other isomers weren't searched for, and may lie lower. The check that follows covers only the members that are marked as within it. On 16 measured thresholds of dissociative ionisation (of halomethanes, three hydrides and three carbonyls), ωB97M-V is off by a mean of 0.25 eV (2.1%), which passes the limit of 3% that was set beforehand, as do its trends."], "members": [{"member": "e⁻ + PHCl2 → PCl2⁺ + H + 2 e⁻ (X = H)", "ωB97M-V": 11.56, "PBE0-D3(BJ)": 11.6, "r²SCAN-D4": 11.58, "B2GP-PLYP-D3(BJ)": 11.55, "CCSD(T)": 11.65}, {"member": "e⁻ + P(iPr)Cl2 → PCl2⁺ + iPr + 2 e⁻ (X = iPr, isopropyl)", "ωB97M-V": 11.33, "PBE0-D3(BJ)": 11.36, "r²SCAN-D4": 11.16, "B2GP-PLYP-D3(BJ)": 11.36, "CCSD(T)": 11.46}, {"member": "e⁻ + P(tBu)Cl2 → PCl2⁺ + tBu + 2 e⁻ (X = tBu, tert-butyl)", "ωB97M-V": 11.28, "PBE0-D3(BJ)": 11.28, "r²SCAN-D4": 11.08, "B2GP-PLYP-D3(BJ)": 11.33, "CCSD(T)": 11.44}, {"member": "e⁻ + PPhCl2 → PCl2⁺ + Ph + 2 e⁻ (X = Ph)", "ωB97M-V": 11.95, "PBE0-D3(BJ)": 12.0, "r²SCAN-D4": 11.79, "B2GP-PLYP-D3(BJ)": 12.05, "CCSD(T)": 12.05}, {"member": "e⁻ + P(SiMe3)Cl2 → PCl2⁺ + SiMe3 + 2 e⁻ (X = SiMe3, trimethylsilyl)", "ωB97M-V": 11.48, "PBE0-D3(BJ)": 11.51, "r²SCAN-D4": 11.36, "B2GP-PLYP-D3(BJ)": 11.5, "CCSD(T)": 11.52}, {"member": "e⁻ + PFCl2 → PCl2⁺ + F + 2 e⁻ (X = F)", "ωB97M-V": 13.55, "PBE0-D3(BJ)": 13.52, "r²SCAN-D4": 13.6, "B2GP-PLYP-D3(BJ)": 13.51, "CCSD(T)": 13.58}, {"member": "e⁻ + PCl3 → PCl2⁺ + Cl + 2 e⁻ (X = Cl)", "ωB97M-V": 11.82, "PBE0-D3(BJ)": 11.94, "r²SCAN-D4": 11.92, "B2GP-PLYP-D3(BJ)": 11.78, "CCSD(T)": 11.81}, {"member": "e⁻ + PCl2Br → PCl2⁺ + Br + 2 e⁻ (X = Br)", "ωB97M-V": 11.07, "PBE0-D3(BJ)": 11.31, "r²SCAN-D4": 11.31, "B2GP-PLYP-D3(BJ)": 11.15, "CCSD(T)": 11.15}, {"member": "e⁻ + PCl2(NCO) → PCl2⁺ + NCO + 2 e⁻ (X = NCO, isocyanato)", "ωB97M-V": 12.09, "PBE0-D3(BJ)": 12.22, "r²SCAN-D4": 12.11, "B2GP-PLYP-D3(BJ)": 12.24, "CCSD(T)": 12.16}, {"member": "e⁻ + PCl2(NHMe) → PCl2⁺ + NHMe + 2 e⁻ (X = NHMe, methylamido)", "ωB97M-V": 11.85, "PBE0-D3(BJ)": 11.88, "r²SCAN-D4": 11.72, "B2GP-PLYP-D3(BJ)": 11.88, "CCSD(T)": 11.93}, {"member": "e⁻ + PCl2(NHtBu) → PCl2⁺ + NHtBu + 2 e⁻ (X = NHtBu, tert-butylamido)", "ωB97M-V": 11.85, "PBE0-D3(BJ)": 11.88, "r²SCAN-D4": 11.72, "B2GP-PLYP-D3(BJ)": 11.89, "CCSD(T)": 11.92}, {"member": "e⁻ + PCl2(NEtMe) → PCl2⁺ + NEtMe + 2 e⁻ (X = NEtMe, ethylmethylamido)", "ωB97M-V": 11.61, "PBE0-D3(BJ)": 11.64, "r²SCAN-D4": 11.46, "B2GP-PLYP-D3(BJ)": 11.67, "CCSD(T)": 11.73}, {"member": "e⁻ + PCl2(NEt2) → PCl2⁺ + NEt2 + 2 e⁻ (X = NEt2, diethylamido)", "ωB97M-V": 11.61, "PBE0-D3(BJ)": 11.63, "r²SCAN-D4": 11.45, "B2GP-PLYP-D3(BJ)": 11.69, "CCSD(T)": 11.74}, {"member": "e⁻ + PCl2(NiPr2) → PCl2⁺ + NiPr2 + 2 e⁻ (X = NiPr2, diisopropylamido)", "ωB97M-V": 11.64, "PBE0-D3(BJ)": 11.65, "r²SCAN-D4": 11.45, "B2GP-PLYP-D3(BJ)": 11.7}, {"member": "e⁻ + PCl2(hmds) → PCl2⁺ + hmds + 2 e⁻ (X = hmds, bis(trimethylsilyl)amido)", "ωB97M-V": 12.21, "PBE0-D3(BJ)": 12.25, "r²SCAN-D4": 12.02, "B2GP-PLYP-D3(BJ)": 12.34}, {"member": "e⁻ + PCl2(OEt) → PCl2⁺ + OEt + 2 e⁻ (X = OEt, ethoxo)", "note": "OEt keeps 1 imaginary mode, of up to 64i cm⁻¹, which pushing the atoms that way didn't remove.", "ωB97M-V": 12.24, "PBE0-D3(BJ)": 12.21, "r²SCAN-D4": 12.14, "B2GP-PLYP-D3(BJ)": 12.33, "CCSD(T)": 12.4}, {"member": "e⁻ + PCl2(OiPr) → PCl2⁺ + OiPr + 2 e⁻ (X = OiPr, isopropoxo)", "ωB97M-V": 12.36, "PBE0-D3(BJ)": 12.32, "r²SCAN-D4": 12.25, "B2GP-PLYP-D3(BJ)": 12.44, "CCSD(T)": 12.5}, {"member": "e⁻ + PCl2(OtBu) → PCl2⁺ + OtBu + 2 e⁻ (X = OtBu, tert-butoxo)", "ωB97M-V": 12.22, "PBE0-D3(BJ)": 12.19, "r²SCAN-D4": 12.11, "B2GP-PLYP-D3(BJ)": 12.31, "CCSD(T)": 12.35}, {"member": "e⁻ + PCl2(OSiMe3) → PCl2⁺ + OSiMe3 + 2 e⁻ (X = OSiMe3, trimethylsiloxo)", "ωB97M-V": 12.96, "PBE0-D3(BJ)": 12.94, "r²SCAN-D4": 12.84, "B2GP-PLYP-D3(BJ)": 13.06, "CCSD(T)": 13.08}, {"member": "e⁻ + PCl2(SH) → PCl2⁺ + SH + 2 e⁻ (X = SH, sulfanyl)", "ωB97M-V": 11.16, "PBE0-D3(BJ)": 11.31, "r²SCAN-D4": 11.23, "B2GP-PLYP-D3(BJ)": 11.16, "CCSD(T)": 11.2}, {"member": "e⁻ + PCl2(SMe) → PCl2⁺ + SMe + 2 e⁻ (X = SMe, methanethiolato)", "ωB97M-V": 11.17, "PBE0-D3(BJ)": 11.31, "r²SCAN-D4": 11.23, "B2GP-PLYP-D3(BJ)": 11.21, "CCSD(T)": 11.25}], "agreement": {"margin": 0.05, "all methods": {"on_each_member's_sign": {"agree": 21, "disagree": 0}, "on_each_pair's_order": {"agree": 182, "disagree": 16, "too_close_to_tell": 12}}, "PBE0-D3(BJ) against ωB97M-V": {"on_each_member's_sign": {"agree": 21, "disagree": 0}, "on_each_pair's_order": {"agree": 185, "disagree": 0, "too_close_to_tell": 25}, "mean_difference": 0.0448, "mean_absolute_difference_as_percent_of_the_mean_size": 0.5, "mean_absolute_difference_in_changes_between_members_as_percent_of_their_mean_size": 11.7}, "r²SCAN-D4 against ωB97M-V": {"on_each_member's_sign": {"agree": 21, "disagree": 0}, "on_each_pair's_order": {"agree": 183, "disagree": 11, "too_close_to_tell": 16}, "mean_difference": -0.0705, "mean_absolute_difference_as_percent_of_the_mean_size": 1.0, "mean_absolute_difference_in_changes_between_members_as_percent_of_their_mean_size": 19.5}, "B2GP-PLYP-D3(BJ) against ωB97M-V": {"on_each_member's_sign": {"agree": 21, "disagree": 0}, "on_each_pair's_order": {"agree": 195, "disagree": 0, "too_close_to_tell": 15}, "mean_difference": 0.0543, "mean_absolute_difference_as_percent_of_the_mean_size": 0.5, "mean_absolute_difference_in_changes_between_members_as_percent_of_their_mean_size": 8.8}, "CCSD(T) against ωB97M-V": {"on_each_member's_sign": {"agree": 19, "disagree": 0}, "on_each_pair's_order": {"agree": 161, "disagree": 0, "too_close_to_tell": 10}, "mean_difference": 0.0926, "mean_absolute_difference_as_percent_of_the_mean_size": 0.8, "mean_absolute_difference_in_changes_between_members_as_percent_of_their_mean_size": 7.7}}}, {"quantity": "the threshold at 0 K of dissociative attachment, with the electron on what remains, in eV", "methods_and_checks": ["A threshold is the least energy that an electron has to bring for the parts at rest, with no barrier or resonance calculated, and a negative one means that the step gives out energy. Single points in PySCF, in a triple-zeta basis with diffuse functions (quadruple zeta for CCSD(T)), on ωB97X-D3(BJ) structures, with a shared spin–orbit shift and, unless the value is vertical, zero-point energy. A member may never have been made. Each ion has the lowest form that any start reached. Other isomers weren't searched for, and may lie lower. Thresholds of attachment aren't checked against measurements."], "members": [{"member": "e⁻ + PHCl2 → PCl2⁻ + H (X = H)", "ωB97M-V": 1.44, "PBE0-D3(BJ)": 1.42, "r²SCAN-D4": 1.47, "B2GP-PLYP-D3(BJ)": 1.42, "CCSD(T)": 1.43}, {"member": "e⁻ + P(iPr)Cl2 → PCl2⁻ + iPr (X = iPr, isopropyl)", "ωB97M-V": 1.21, "PBE0-D3(BJ)": 1.19, "r²SCAN-D4": 1.05, "B2GP-PLYP-D3(BJ)": 1.23, "CCSD(T)": 1.23}, {"member": "e⁻ + P(tBu)Cl2 → PCl2⁻ + tBu (X = tBu, tert-butyl)", "ωB97M-V": 1.16, "PBE0-D3(BJ)": 1.1, "r²SCAN-D4": 0.97, "B2GP-PLYP-D3(BJ)": 1.2, "CCSD(T)": 1.22}, {"member": "e⁻ + PPhCl2 → PCl2⁻ + Ph (X = Ph)", "ωB97M-V": 1.83, "PBE0-D3(BJ)": 1.82, "r²SCAN-D4": 1.69, "B2GP-PLYP-D3(BJ)": 1.92, "CCSD(T)": 1.83}, {"member": "e⁻ + P(SiMe3)Cl2 → PCl2⁻ + SiMe3 (X = SiMe3, trimethylsilyl)", "ωB97M-V": 1.36, "PBE0-D3(BJ)": 1.33, "r²SCAN-D4": 1.25, "B2GP-PLYP-D3(BJ)": 1.37, "CCSD(T)": 1.3}, {"member": "e⁻ + PFCl2 → PCl2⁻ + F (X = F)", "ωB97M-V": 3.43, "PBE0-D3(BJ)": 3.35, "r²SCAN-D4": 3.49, "B2GP-PLYP-D3(BJ)": 3.38, "CCSD(T)": 3.36}, {"member": "e⁻ + PCl3 → PCl2⁻ + Cl (X = Cl)", "ωB97M-V": 1.7, "PBE0-D3(BJ)": 1.76, "r²SCAN-D4": 1.81, "B2GP-PLYP-D3(BJ)": 1.65, "CCSD(T)": 1.59}, {"member": "e⁻ + PCl2Br → PCl2⁻ + Br (X = Br)", "ωB97M-V": 0.95, "PBE0-D3(BJ)": 1.14, "r²SCAN-D4": 1.2, "B2GP-PLYP-D3(BJ)": 1.02, "CCSD(T)": 0.92}, {"member": "e⁻ + PCl2(NCO) → PCl2⁻ + NCO (X = NCO, isocyanato)", "ωB97M-V": 1.97, "PBE0-D3(BJ)": 2.05, "r²SCAN-D4": 2.0, "B2GP-PLYP-D3(BJ)": 2.11, "CCSD(T)": 1.94}, {"member": "e⁻ + PCl2(NHMe) → PCl2⁻ + NHMe (X = NHMe, methylamido)", "ωB97M-V": 1.73, "PBE0-D3(BJ)": 1.7, "r²SCAN-D4": 1.61, "B2GP-PLYP-D3(BJ)": 1.75, "CCSD(T)": 1.71}, {"member": "e⁻ + PCl2(NHtBu) → PCl2⁻ + NHtBu (X = NHtBu, tert-butylamido)", "ωB97M-V": 1.73, "PBE0-D3(BJ)": 1.71, "r²SCAN-D4": 1.61, "B2GP-PLYP-D3(BJ)": 1.76, "CCSD(T)": 1.7}, {"member": "e⁻ + PCl2(NEtMe) → PCl2⁻ + NEtMe (X = NEtMe, ethylmethylamido)", "ωB97M-V": 1.49, "PBE0-D3(BJ)": 1.46, "r²SCAN-D4": 1.35, "B2GP-PLYP-D3(BJ)": 1.54, "CCSD(T)": 1.51}, {"member": "e⁻ + PCl2(NEt2) → PCl2⁻ + NEt2 (X = NEt2, diethylamido)", "ωB97M-V": 1.49, "PBE0-D3(BJ)": 1.46, "r²SCAN-D4": 1.34, "B2GP-PLYP-D3(BJ)": 1.56, "CCSD(T)": 1.52}, {"member": "e⁻ + PCl2(NiPr2) → PCl2⁻ + NiPr2 (X = NiPr2, diisopropylamido)", "ωB97M-V": 1.52, "PBE0-D3(BJ)": 1.47, "r²SCAN-D4": 1.34, "B2GP-PLYP-D3(BJ)": 1.57}, {"member": "e⁻ + PCl2(hmds) → PCl2⁻ + hmds (X = hmds, bis(trimethylsilyl)amido)", "ωB97M-V": 2.09, "PBE0-D3(BJ)": 2.07, "r²SCAN-D4": 1.92, "B2GP-PLYP-D3(BJ)": 2.21}, {"member": "e⁻ + PCl2(OEt) → PCl2⁻ + OEt (X = OEt, ethoxo)", "note": "OEt keeps 1 imaginary mode, of up to 64i cm⁻¹, which pushing the atoms that way didn't remove.", "ωB97M-V": 2.12, "PBE0-D3(BJ)": 2.03, "r²SCAN-D4": 2.03, "B2GP-PLYP-D3(BJ)": 2.21, "CCSD(T)": 2.17}, {"member": "e⁻ + PCl2(OiPr) → PCl2⁻ + OiPr (X = OiPr, isopropoxo)", "ωB97M-V": 2.24, "PBE0-D3(BJ)": 2.14, "r²SCAN-D4": 2.14, "B2GP-PLYP-D3(BJ)": 2.31, "CCSD(T)": 2.28}, {"member": "e⁻ + PCl2(OtBu) → PCl2⁻ + OtBu (X = OtBu, tert-butoxo)", "ωB97M-V": 2.1, "PBE0-D3(BJ)": 2.01, "r²SCAN-D4": 2.0, "B2GP-PLYP-D3(BJ)": 2.18, "CCSD(T)": 2.12}, {"member": "e⁻ + PCl2(OSiMe3) → PCl2⁻ + OSiMe3 (X = OSiMe3, trimethylsiloxo)", "ωB97M-V": 2.84, "PBE0-D3(BJ)": 2.76, "r²SCAN-D4": 2.73, "B2GP-PLYP-D3(BJ)": 2.93, "CCSD(T)": 2.86}, {"member": "e⁻ + PCl2(SH) → PCl2⁻ + SH (X = SH, sulfanyl)", "ωB97M-V": 1.04, "PBE0-D3(BJ)": 1.13, "r²SCAN-D4": 1.12, "B2GP-PLYP-D3(BJ)": 1.03, "CCSD(T)": 0.97}, {"member": "e⁻ + PCl2(SMe) → PCl2⁻ + SMe (X = SMe, methanethiolato)", "ωB97M-V": 1.05, "PBE0-D3(BJ)": 1.14, "r²SCAN-D4": 1.12, "B2GP-PLYP-D3(BJ)": 1.08, "CCSD(T)": 1.03}], "agreement": {"margin": 0.05, "all methods": {"on_each_member's_sign": {"agree": 21, "disagree": 0}, "on_each_pair's_order": {"agree": 182, "disagree": 16, "too_close_to_tell": 12}}, "PBE0-D3(BJ) against ωB97M-V": {"on_each_member's_sign": {"agree": 21, "disagree": 0}, "on_each_pair's_order": {"agree": 186, "disagree": 0, "too_close_to_tell": 24}, "mean_difference": -0.0119, "mean_absolute_difference_as_percent_of_the_mean_size": 3.5, "mean_absolute_difference_in_changes_between_members_as_percent_of_their_mean_size": 11.9}, "r²SCAN-D4 against ωB97M-V": {"on_each_member's_sign": {"agree": 21, "disagree": 0}, "on_each_pair's_order": {"agree": 183, "disagree": 11, "too_close_to_tell": 16}, "mean_difference": -0.0595, "mean_absolute_difference_as_percent_of_the_mean_size": 6.9, "mean_absolute_difference_in_changes_between_members_as_percent_of_their_mean_size": 19.3}, "B2GP-PLYP-D3(BJ) against ωB97M-V": {"on_each_member's_sign": {"agree": 21, "disagree": 0}, "on_each_pair's_order": {"agree": 195, "disagree": 0, "too_close_to_tell": 15}, "mean_difference": 0.0448, "mean_absolute_difference_as_percent_of_the_mean_size": 3.3, "mean_absolute_difference_in_changes_between_members_as_percent_of_their_mean_size": 8.8}, "CCSD(T) against ωB97M-V": {"on_each_member's_sign": {"agree": 19, "disagree": 0}, "on_each_pair's_order": {"agree": 161, "disagree": 0, "too_close_to_tell": 10}, "mean_difference": -0.01, "mean_absolute_difference_as_percent_of_the_mean_size": 2.2, "mean_absolute_difference_in_changes_between_members_as_percent_of_their_mean_size": 7.6}}}]}